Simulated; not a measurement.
{"formula": "K2Sc2NpO6", "space_group": "C2/m", "property": "band gap", "method": {"name": "HSE06, without phonons or spin–orbit coupling", "program": "dft", "known_error": "We have no test on such magnets, and in our tests on four magnetic dioxides of actinides HSE06 missed the measured gap by 0.3 eV on average."}, "notes": ["Whether the gap is direct is judged in the zone of the magnetic cell, which is twice as large as the crystal's primitive cell and folds its bands.", "Spin–orbit coupling, which is left out, splits a partly filled f shell, and may change this gap markedly.", "The remaining notes are on the crystal's structure and ground state.", "A partly filled 5f shell has several states in r²SCAN, and a calculation can end in one that is up to 0.1 eV per atom above the lowest, with another gap and another ranking of the magnetic orders.", "The ground state's moments on neptunium are the spins alone, without the orbital moments that spin–orbit coupling brings. The real moments on neptunium, and their order, may be quite different, or they may vanish.", "r²SCAN puts the filled 5f levels of neptunium too high and the empty ones too low, so the real gap may be much wider than r²SCAN's, as it was by 1.5 to 2 eV in our tests of three dioxides.", "r²SCAN can choose the wrong magnetic order, or give one to a crystal that really has none."], "caution": "The crystal's structure or ground state is in some doubt; see the notes after the results.", "structure": {"cell": {"a": 5.701, "b": 9.904, "c": 6.582, "beta": 107.91}, "sites": [["K", "4g", 0, 0.1716, 0], ["Sc", "4h", 0, 0.3338, 0.5], ["Np", "2c", 0, 0, 0.5], ["O", "4i", 0.2807, 0, 0.33], ["O", "8j", 0.2288, 0.1758, 0.6704]], "relaxed_in": "r²SCAN", "starting_structure": "a calculated one from the Alexandria database"}, "values": {"band_gap_eV": 3.53, "gap_type": "indirect", "least_direct_gap_eV": 3.57, "band_gap_with_spin_orbit_eV": null}, "ground_state": {"method": "r²SCAN", "program": "dft", "energy_above_hull_meV_per_atom": 56, "band_gap_eV": 1.52, "band_gap_with_spin_orbit_eV": 1.4, "magnetic_order": "antiferromagnetic", "kind_of_order_is_decided_in_this_method": false}, "notes_on_the_results": {"notes": ["HSE06 with spin–orbit coupling isn't set up here for magnets. The change that the coupling makes in r²SCAN would leave a gap of 3.40 eV, but what it does to this partly filled shell there needn't hold in HSE06.", "The remaining notes are on the crystal's structure and ground state.", "Its orders lie further apart than couplings of spins could put them, mostly by their fillings of the 5f orbitals, so the order is in doubt."]}, "run_times": {"this_property": ["HSE06 single point with band energies, 2 runs (22 atoms, 24 k-points, bands at 5 k-points, spin-polarised): 17 to 18 min each on 16 vCPUs (Intel Xeon).", "PBEsol+U single point, 2 runs (22 atoms, 8 k-points, spin-polarised): 23 s to 6.8 min each on 4 vCPUs (Intel Xeon).", "PBEsol+U search for the lowest filling of the orbitals (22 atoms, 8 k-points, spin-polarised, light settings): 3.4 min on 4 vCPUs (Intel Xeon).", "Together these used 10 vCPU-hours."]}}